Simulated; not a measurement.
{"material": "amorphous SiO₂/largely crystalline HfO₂ with an oxide layer of 50% In and 50% Sr", "family": "dipole layers between amorphous silica and largely crystalline hafnia", "design": {"dopant": "Sr", "codopant": "In", "share": 50}, "added_cations_1e14_per_cm2": {"In": 3.63, "Sr": 3.63}, "method": "Learned potentials made this structure. NEP89 quenched the two films, and PET-MAD relaxed them, and then, with every mass set to 25 u, melted the middle of the stack at 5000 K, held it at 3200 K for 4.5 ps, cooled it to 1400 K in 9 ps and then to 100 K, and relaxed it. r²SCAN at 500 eV (PAW, Γ point, dipole correction) then relaxed it for up to 12 steps, towards 0.12 eV/Å. Atoms tagged 0 stayed where the potentials put them, and those tagged 2 moved as one body. The undoped stacks' and crystalline oxides' values were calculated beforehand in the DFT code, with the same PAW files. A threshold shift is the vacuum step of a blank, which is the same stack with a layer of HfO₂, less this stack's.", "check_against_measurements": "This method missed its check: for six elements, differences between mean shifts were 0.32 V off, where 0.25 was allowed and predicting no change gives 0.44. That supports a large change's direction, and not its size. The other quantities are unchecked. No measured shift was compared for In. Measured with Sr alone, in other stacks: the most negative of five caps of unknown dose (Kirsch et al., Applied Physics Letters, 2008), whose shifts were 0.25 to 0.6 V in size (Sivasubramani et al., VLSI Symposium 2007).", "limits": "There is no silicon channel, gate metal or fixed charge, and the layer was put at the interface by hand. The potentials have no explicit long-range electrostatics. PET-MAD's energies favour large dipoles more than r²SCAN's do, so it probably exaggerates differences between layers. The slab's free faces can set its gap. The melt's height is fixed by an assumed volume for each oxide, which the added thickness mostly repeats.", "note": "This is one small glass. Its step scatters from glass to glass by 0.6 to 1.2 V, depending on the layer, so only the mean of many is a prediction. A state's shares are as the DFT code divides it among the atoms, and another division would give other shares.", "zero_of_the_shifts": "The blank only adds HfO₂ to HfO₂, which should shift nothing, yet its vacuum step lies 0.26 ± 0.05 V from that of the stack with no layer, for an unknown cause. So the zero of these shifts is unsure by about that much, and those from the blank were mostly more negative than the measured ones.", "threshold_shift_of_all_cells_V": {"mean": -0.814, "standard_error": 0.07, "cells": 127, "mean_from_the_stack_with_no_layer": -0.549}, "r2SCAN": {"vacuum_step_hafnia_less_silica_eV": -1.07, "slab_gap_eV": 3.256, "highest_filled_state_shares": {"O": 0.94, "Si": 0.05, "Hf": 0.0, "Sr": 0.01, "In": 0.0}, "lowest_empty_state_shares": {"O": 0.58, "Si": 0.02, "Hf": 0.1, "Sr": 0.03, "In": 0.28}, "threshold_shift_V": 0.015, "largest_force_left_eV_per_angstrom": 0.117, "dopants": {"In": {"effective_coordination_number": 5.03, "oxygen_bond_angstrom": 2.133, "share_of_its_oxygens_on_Si": 0.31, "share_of_its_oxygens_on_Hf": 0.75}, "Sr": {"effective_coordination_number": 5.39, "oxygen_bond_angstrom": 2.508, "share_of_its_oxygens_on_Si": 0.5, "share_of_its_oxygens_on_Hf": 0.64}}, "Si_O_Si_bridges": 43, "oxygens_on_one_Si": 10, "O_O_bonds": 0}, "structure_from_the_learned_potentials": {"cell_angstrom": [10.5, 10.5, 29.0], "elements": "O Si O O O Si Si Si Si O O Si O O Si O O Si O O O Si O O O O O Si Si Si O O O O O Si O Si O Si O O O Si Si O O O Si Si O O Si O Si O O O O O O Si O O Si O O O O O O Si Hf O O Hf O Hf O Hf O O Hf O Hf O O O O O Hf Hf Hf O O Hf O O O Hf O Hf O Hf O O O O Hf Hf Hf Hf O Hf O O O Hf O O O O O Hf O Hf O O O O Hf O O O O Hf O O O O O Hf O O Sr In O O O In Sr In Sr In O O O O Sr O O O", "tags": "000101101000011110101101111000110100010111000001100111101000011001010111222211211122221111112221221122221111221112222112212122111112211121222211111111111111111111", "positions_angstrom": [[9.705, 2.914, 5.261], [5.353, 4.503, 6.672], [2.316, 9.972, 5.786], [6.237, 3.56, 10.574], [0.91, 6.389, 7.602], [9.224, 6.107, 11.79], [6.913, 9.683, 10.828], [0.956, 6.766, 6.002], [1.574, 7.158, 11.743], [6.154, 0.969, 7.867], [7.594, 1.298, 5.699], [10.492, 2.656, 8.411], [0.578, 3.699, 7.316], [7.722, 8.6, 9.997], [4.998, 2.623, 11.117], [1.593, 7.225, 10.09], [2.357, 10.162, 10.103], [9.18, 1.547, 6.038], [5.542, 10.007, 9.997], [6.654, 5.392, 6.292], [1.284, 3.497, 11.566], [3.347, 6.639, 16.858], [1.204, 1.643, 8.789], [9.58, 10.112, 12.978], [6.352, 10.006, 15.73], [4.168, 10.228, 14.2], [9.376, 4.527, 12.041], [7.882, 5.614, 7.298], [3.874, 9.891, 6.322], [2.011, 6.292, 8.787], [0.041, 6.881, 12.285], [6.407, 6.207, 9.964], [5.508, 2.968, 6.155], [2.477, 5.788, 12.045], [10.183, 0.298, 5.688], [0.75, 9.684, 6.251], [4.953, 0.424, 5.62], [7.749, 7.077, 9.552], [9.308, 1.839, 7.636], [2.48, 4.461, 11.095], [10.269, 10.455, 10.3], [3.866, 3.738, 11.497], [0.666, 5.363, 5.179], [6.073, 1.426, 6.302], [3.725, 6.947, 6.485], [9.153, 5.271, 6.453], [5.13, 4.514, 8.293], [2.306, 4.848, 9.518], [10.196, 3.339, 11.316], [10.303, 4.247, 5.994], [4.221, 5.457, 6.027], [9.908, 3.371, 9.729], [1.091, 0.056, 9.278], [6.53, 8.988, 12.278], [6.319, 4.662, 9.4], [3.804, 10.355, 7.886], [9.738, 1.974, 11.99], [2.442, 7.147, 5.549], [4.506, 8.368, 6.247], [0.769, 9.697, 7.884], [0.193, 8.203, 5.785], [6.985, 7.716, 13.26], [5.585, 7.223, 13.878], [7.91, 7.113, 7.948], [4.909, 0.551, 8.836], [2.148, 8.324, 12.645], [7.689, 4.542, 8.519], [4.458, 1.765, 9.826], [3.37, 6.848, 8.081], [2.586, 5.368, 16.177], [9.052, 6.39, 10.209], [9.43, 0.44, 11.588], [0.907, 6.583, 23.382], [0.898, 2.581, 21.814], [0.906, 5.106, 21.998], [4.405, 1.329, 23.395], [9.491, 9.005, 19.934], [7.902, 3.013, 16.268], [2.656, 5.432, 23.814], [3.386, 2.402, 16.799], [3.116, 6.918, 18.432], [4.967, 6.483, 16.564], [6.154, 3.992, 22.288], [6.157, 0.181, 23.821], [0.903, 1.326, 23.394], [7.903, 10.36, 22.0], [9.591, 9.782, 16.127], [0.632, 1.02, 18.928], [6.61, 4.438, 15.851], [3.325, 1.563, 18.82], [7.783, 2.618, 19.651], [5.32, 1.277, 14.573], [7.905, 6.582, 23.385], [4.401, 7.83, 21.807], [0.905, 10.361, 21.993], [9.688, 10.2, 18.242], [2.653, 2.623, 23.769], [7.9, 2.582, 21.809], [5.274, 1.735, 12.437], [2.392, 10.3, 18.351], [6.157, 7.872, 23.762], [7.904, 1.331, 23.393], [4.406, 10.357, 22.006], [2.655, 3.99, 22.293], [2.58, 0.577, 16.513], [0.026, 6.767, 16.134], [2.723, 9.118, 20.108], [3.981, 2.74, 14.898], [6.154, 9.244, 22.29], [9.654, 9.247, 22.279], [0.583, 4.914, 16.678], [4.504, 2.878, 19.73], [6.058, 1.422, 19.452], [4.405, 6.577, 23.39], [2.648, 7.875, 23.76], [9.647, 2.626, 23.771], [7.9, 7.832, 21.8], [0.975, 3.08, 19.353], [2.674, 3.793, 20.193], [9.656, 5.437, 23.812], [4.404, 5.106, 21.999], [7.762, 9.237, 17.926], [9.655, 7.877, 23.75], [6.19, 5.271, 17.795], [4.401, 2.578, 21.809], [2.653, 9.243, 22.285], [1.587, 3.131, 17.357], [7.41, 1.721, 14.708], [9.618, 3.349, 20.14], [6.103, 9.166, 20.138], [4.451, 8.06, 19.644], [9.656, 0.182, 23.81], [6.155, 5.431, 23.813], [7.642, 3.857, 18.11], [5.396, 1.568, 16.721], [6.186, 0.073, 17.911], [2.65, 0.18, 23.813], [6.236, 3.892, 20.206], [7.904, 5.109, 21.997], [0.907, 7.831, 21.796], [6.152, 2.623, 23.764], [9.653, 3.994, 22.294], [7.919, 6.549, 17.852], [0.447, 4.997, 18.614], [1.218, 9.092, 14.922], [8.732, 7.727, 16.386], [5.795, 6.579, 19.348], [4.47, 9.456, 18.049], [3.026, 7.947, 15.934], [8.302, 10.348, 14.606], [3.743, 9.891, 11.838], [7.666, 7.808, 19.589], [4.596, 5.032, 14.362], [4.871, 8.616, 15.343], [7.959, 8.217, 14.468], [4.58, 3.901, 17.975], [0.86, 9.112, 17.87], [9.637, 3.764, 15.919], [0.877, 7.23, 19.484], [7.838, 0.447, 11.128], [8.288, 1.36, 17.958], [7.833, 6.583, 12.489]]}, "structure_after_r2SCAN": {"cell_angstrom": [10.5, 10.5, 29.0], "elements": "O Si O O O Si Si Si Si O O Si O O Si O O Si O O O Si O O O O O Si Si Si O O O O O Si O Si O Si O O O Si Si O O O Si Si O O Si O Si O O O O O O Si O O Si O O O O O O Si Hf O O Hf O Hf O Hf O O Hf O Hf O O O O O Hf Hf Hf O O Hf O O O Hf O Hf O Hf O O O O Hf Hf Hf Hf O Hf O O O Hf O O O O O Hf O Hf O O O O Hf O O O O Hf O O O O O Hf O O Sr In O O O In Sr In Sr In O O O O Sr O O O", "tags": "000101101000011110101101111000110100010111000001100111101000011001010111222211211122221111112221221122221111221112222112212122111112211121222211111111111111111111", "positions_angstrom": [[9.705, 2.914, 5.261], [5.353, 4.503, 6.672], [2.316, 9.972, 5.786], [6.195, 3.596, 10.57], [0.91, 6.389, 7.602], [9.115, 6.062, 11.79], [6.93, 9.75, 10.744], [0.956, 6.766, 6.002], [1.47, 7.128, 11.722], [6.154, 0.969, 7.867], [7.594, 1.298, 5.699], [10.492, 2.656, 8.411], [0.578, 3.699, 7.316], [7.728, 8.626, 9.962], [4.942, 2.634, 11.019], [1.531, 7.205, 10.073], [2.39, 10.173, 10.076], [9.18, 1.547, 6.038], [5.537, 10.017, 9.955], [6.654, 5.392, 6.292], [1.196, 3.602, 11.602], [3.062, 6.757, 16.518], [1.204, 1.643, 8.789], [9.426, 10.07, 12.856], [6.112, 10.157, 15.452], [3.922, 10.294, 13.984], [9.197, 4.469, 12.012], [7.882, 5.614, 7.298], [3.874, 9.891, 6.322], [2.011, 6.292, 8.787], [-0.019, 6.737, 12.294], [6.385, 6.234, 9.942], [5.508, 2.968, 6.155], [2.482, 5.819, 12.011], [10.183, 0.298, 5.688], [0.75, 9.684, 6.251], [4.953, 0.424, 5.62], [7.739, 7.097, 9.542], [9.308, 1.839, 7.636], [2.431, 4.476, 11.075], [10.283, 10.438, 10.256], [3.809, 3.735, 11.449], [0.666, 5.363, 5.179], [6.073, 1.426, 6.302], [3.725, 6.947, 6.485], [9.153, 5.271, 6.453], [5.13, 4.514, 8.293], [2.28, 4.841, 9.498], [10.126, 3.344, 11.316], [10.303, 4.247, 5.994], [4.221, 5.457, 6.027], [9.894, 3.369, 9.721], [1.113, 0.055, 9.263], [6.537, 9.1, 12.194], [6.316, 4.682, 9.39], [3.804, 10.355, 7.886], [9.776, 1.94, 11.976], [2.442, 7.147, 5.549], [4.506, 8.368, 6.247], [0.769, 9.697, 7.884], [0.193, 8.203, 5.785], [6.828, 7.755, 13.137], [5.336, 7.358, 13.57], [7.91, 7.113, 7.948], [4.909, 0.551, 8.836], [1.969, 8.352, 12.566], [7.689, 4.542, 8.519], [4.427, 1.825, 9.705], [3.37, 6.848, 8.081], [2.353, 5.467, 15.816], [9.018, 6.388, 10.212], [9.406, 0.442, 11.497], [0.587, 6.821, 22.966], [0.579, 2.819, 21.398], [0.587, 5.344, 21.582], [4.085, 1.567, 22.978], [9.191, 9.222, 19.6], [7.65, 3.247, 15.841], [2.337, 5.671, 23.398], [3.079, 2.575, 16.416], [2.819, 7.027, 18.096], [4.701, 6.645, 16.256], [5.835, 4.23, 21.872], [5.837, 0.419, 23.405], [0.584, 1.564, 22.978], [7.583, 10.598, 21.584], [9.354, 9.988, 15.861], [0.342, 1.218, 18.571], [6.343, 4.645, 15.476], [3.01, 1.758, 18.456], [7.479, 2.812, 19.256], [5.07, 1.345, 14.34], [7.586, 6.82, 22.969], [4.082, 8.068, 21.391], [0.585, 10.599, 21.577], [9.409, 10.404, 17.92], [2.334, 2.861, 23.352], [7.58, 2.821, 21.392], [5.217, 1.671, 12.259], [2.086, 10.501, 17.986], [5.838, 8.11, 23.346], [7.584, 1.569, 22.976], [4.086, 10.595, 21.589], [2.335, 4.229, 21.876], [2.251, 0.752, 16.142], [-0.149, 6.947, 15.883], [2.424, 9.314, 19.712], [3.732, 2.851, 14.542], [5.835, 9.482, 21.874], [9.334, 9.485, 21.862], [0.337, 5.06, 16.281], [4.188, 3.089, 19.323], [5.741, 1.637, 19.12], [4.086, 6.815, 22.973], [2.329, 8.113, 23.343], [9.328, 2.865, 23.354], [7.581, 8.07, 21.384], [0.667, 3.278, 18.979], [2.368, 4.025, 19.782], [9.336, 5.676, 23.396], [4.085, 5.344, 21.583], [7.493, 9.368, 17.592], [9.336, 8.116, 23.333], [5.923, 5.417, 17.501], [4.082, 2.817, 21.393], [2.334, 9.481, 21.868], [1.263, 3.272, 16.974], [7.158, 1.836, 14.43], [9.302, 3.569, 19.743], [5.78, 9.403, 19.702], [4.13, 8.241, 19.241], [9.336, 0.421, 23.394], [5.836, 5.669, 23.397], [7.384, 4.004, 17.691], [5.043, 1.678, 16.444], [5.918, 0.232, 17.64], [2.331, 0.419, 23.397], [5.931, 4.147, 19.749], [7.585, 5.348, 21.581], [0.588, 8.07, 21.38], [5.832, 2.862, 23.347], [9.333, 4.232, 21.877], [7.674, 6.667, 17.589], [0.153, 5.158, 18.209], [1.018, 9.387, 14.648], [8.584, 7.884, 16.206], [5.5, 6.785, 18.988], [4.174, 9.6, 17.635], [2.734, 8.065, 15.621], [8.024, 10.439, 14.373], [3.773, 9.589, 11.739], [7.359, 7.986, 19.242], [4.308, 5.161, 14.029], [4.638, 8.712, 15.165], [7.706, 8.277, 14.377], [4.282, 4.082, 17.56], [0.573, 9.287, 17.553], [9.375, 3.985, 15.448], [0.566, 7.388, 19.09], [7.842, 0.538, 10.958], [7.969, 1.496, 17.654], [7.725, 6.603, 12.441]]}, "run_times": ["melt and quench of 2 cells with the learned potential PET-MAD, 64 runs (162 atoms): 3,182 to 5,678 s each on 4 vCPUs (AMD EPYC, Intel Xeon).", "r²SCAN relaxation, 128 runs (162 atoms): 132 to 921 s each on 16 vCPUs (AMD EPYC, Intel Xeon).", "HSE06 single point, 4 runs (162 atoms): 503 to 770 s each on 16 vCPUs (AMD EPYC)."]}